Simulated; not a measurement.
{"formula": "Mn2RhO6", "space_group": "P-31m", "property": "electric field gradients and quadrupole couplings", "method": {"name": "r²SCAN+U+rVV10 (U = 1.7 eV on Mn)", "program": "dft", "known_error": "In our tests on 74 crystals, none a known magnet or with a U, 83 quadrupole couplings lay typically 10% from the measured ones, but small ones can be far off, and in four salts with nearly degenerate d orbitals Fe's Mössbauer splittings were mostly 1.6 to 3 times too large."}, "notes": ["The gradients are for atoms at rest. Vzz is the tensor's principal value of largest size. A coupling is the size of eQVzz/h, for the isotope's tabulated quadrupole moment Q (Stone, IAEA, INDC(NDS)-0833, 2021).", "The gradients are those of the magnetic state, whose order, uneven filling of the orbitals or slight distortion can give a site a gradient or an asymmetry that the structure's symmetry forbids. Where it makes a site's atoms differ, the largest is given. An NQR line leaves out the hyperfine field of that order, which would split it.", "The remaining notes are on the crystal's structure and ground state.", "r²SCAN+U+rVV10 can choose the wrong magnetic order, or give one to a crystal that really has none."], "caution": "Some of these results are doubtful; see the notes after them.", "structure": {"cell": {"a": 5.052, "c": 4.369}, "sites": [["Mn", "2c", "1/3", "2/3", 0], ["Rh", "1a", 0, 0, 0], ["O", "6k", 0.3449, 0, 0.2191]], "relaxed_in": "r²SCAN+U+rVV10 (U = 1.7 eV on Mn)", "starting_structure": "a calculated one from the Alexandria database"}, "values": {"sites": {"Mn": {"Vzz_1e21_V_per_m2": 1.67, "asymmetry": 0.0, "Vzz_axis": "along c", "isotope": "55Mn", "quadrupole_coupling_size_MHz": 13.3, "highest_NQR_line_MHz": 4.0}, "Rh": {"Vzz_1e21_V_per_m2": 14.7, "asymmetry": 0.0}, "O": {"Vzz_1e21_V_per_m2": -2.84, "asymmetry": 0.93, "isotope": "17O", "quadrupole_coupling_size_MHz": 1.76, "highest_NQR_line_MHz": 0.47}}}, "ground_state": {"method": "r²SCAN+U+rVV10", "program": "dft", "energy_above_hull_meV_per_atom": 161, "magnetic_order": "ferrimagnetic"}, "notes_on_the_results": {"notes": ["By Löwdin's projections, Mn's d orbitals hold 4.97 electrons, and dxy + dx²−y² − (dxz + dyz)/2 − dz² is −0.04, with z along the axis of Vzz. These counts move charge from anions to cations, so they compare only between sites with like neighbours, and to about 0.03 electron. A positive imbalance makes Vzz more positive, but uneven p orbitals, which aren't counted, often outweigh it.", "Where the asymmetry is near 1, Vzz's sign and axis say little.", "The remaining notes are on the crystal's structure and ground state.", "The electrons with a U may settle in several states, and this is the lowest that a search found in this cell.", "The crystal has moments on Rh, which has no U, and in our tests on such compounds so narrow a gap in r²SCAN+U+rVV10 was typically a seventh of HSE06's.", "The ground state leaves out spin–orbit coupling, which is strong on Rh, and can change or remove the moments, and with them the order and any gap."]}, "run_times": {"this_property": ["r²SCAN+U+rVV10 single point with electric field gradients (9 atoms, 1,100 k-points, spin-polarised): 19 s on 16 vCPUs (AMD EPYC).", "r²SCAN+U+rVV10 single point (9 atoms, 1,100 k-points, spin-polarised): 21 s on 16 vCPUs (AMD EPYC).", "Together these used 11 vCPU-minutes."]}}